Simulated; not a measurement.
{"reaction": "CH2F2 → CHF2 + H", "what": "Loss of H from difluoromethane as a radical, in the gas", "about": "Each species is calculated as one uncharged molecule in vacuum, in its lowest form found, whatever its form in a real solid, liquid or vapour. Molecules are chosen to fill series, and some have never been made.", "series": ["Loss of H from MH2F2 as a radical, in the gas", "Loss of H from CH2Z2 as a radical, in the gas", "Loss of H from CHₙF₄₋ₙ as a radical, in the gas"], "method": {"program": "The DFT code, in Gaussian basis sets, with all electrons and scalar relativity (X2C).", "structures": "Shapes, conformers and spins were searched with the learned potential OrbMol-v2. The lowest few of each spin were then relaxed in PBE0-D3(BJ), which also gave the harmonic vibrations. That used x2c-TZVPPall on C and H, and the energies' basis on other atoms.", "energies": "Single points on those structures, each with a search for lower electronic states, in x2c-TZVPPall (quadruple zeta from K on) with added diffuse functions, and with no counterpoise correction. Open shells are unrestricted, and so is a singlet where that lowers it. Each species has the spin that is lowest in ωB97M-V, which is the main method. ωB97M(2) is a double hybrid.", "CCSD(T)": "On restricted Hartree–Fock orbitals, in x2c-TZVPPall, plus MP2's change on going to x2c-QZVPPall with added diffuse functions. Hf to Hg instead have cc-pwCVTZ-PP and cc-pwCVQZ-PP, with core potentials. The valence is correlated, with any shells just under it, and the rest is frozen. It isn't extrapolated to a complete basis.", "thermal_terms": "An ideal gas at 1 bar, of rigid rotors with PBE0-D3(BJ)'s unscaled harmonic vibrations. The entropy of modes under about 100 cm⁻¹ is damped by Grimme's formula. Only one conformer counts, so entropies and free energies of floppy molecules are rough. All the methods share these terms, and the spin–orbit shift.", "charges_and_bond_orders": "Intrinsic charges and spin populations come from the DFT code's own form of intrinsic atomic orbitals, and bond orders are Wiberg–Mayer indices in similar orbitals.", "spin_orbit_coupling": "Only degenerate radicals' first-order lowering is counted, from their PBE0 orbitals, or for a free atom from the DFT code's built-in PBE atom."}, "check_against_measurements": "On 36 measured main-group bond enthalpies (nearly all to H, halogens or alkyls, and none of them to Ga or In), ωB97M-V is off by a mean of 10 kJ/mol (3.1%), and passes the marks that were set beforehand. Its changes between like molecules are 18% off, and 40 of the 40 clear ones have the right sign. The other methods' mean errors are PBE0-D3(BJ) 4.7% on 39, r²SCAN-D4 5.4% on 39, ωB97M(2) 3.3%, CCSD(T) 3.3% on 38. Cases that the two ωB97M functionals were probably fitted to don't count for those.", "check_of_the_search": "Of 139 random reactions that were searched again, with 2.5 times the effort and other random starts, 0 of 263 species and 2 of 32 saddles came out over 4 kJ/mol lower. The largest fall in a barrier was 41 kJ/mol (13%). The reaction enthalpies moved by a mean of 0.1 kJ/mol (0.04%). That leaves out 1 whose repeat hadn't ended.", "products_less_reactants": {"enthalpy_at_298_K_kJ_per_mol": {"ωB97M-V": 422.7, "PBE0-D3(BJ)": 405.2, "r²SCAN-D4": 399.9, "ωB97M(2)": 423.9, "CCSD(T)": 425.2}, "agreement": "The 5 values agree on its sign. They span 25 kJ/mol, or 6% of ωB97M-V's.", "its_parts_kJ_per_mol": {"ωB97M-V electronic energy": 452.4, "spin–orbit shift": 0.0, "PBE0-D3(BJ) zero-point energy": -35.8, "heating to 298 K": 6.1}, "PBE0-D3(BJ)_entropy_at_298_K_J_per_mol_K": 124, "ωB97M-V_Gibbs_energy_at_1_bar_kJ_per_mol": {"298 K": 386, "500 K": 360, "700 K": 332}, "D3(BJ)_dispersion's_part_of_PBE0's_value_kJ_per_mol": 0.8}, "the_broken_bond_in_PBE0-D3(BJ)": {"ligand": "H", "distances_Å": {"C–H": 1.092}, "bond_order": 0.92, "relaxed_force_constant_N_per_m": 525, "ligand's_intrinsic_charge_e": 0.18, "ligand's_Bader_charge_e": 0.05, "electronic_energy_to_part_the_unrelaxed_fragments_kJ_per_mol": 446, "their_relaxation_afterwards_kJ_per_mol": {"the rest": -12, "the ligand": 0}}, "ceilings_on_the_rate": {"method": "A rough ceiling, as no path was searched: the equilibrium constant, times the rate at which the two products would rejoin if every collision of hard spheres 5 Å across did so, and at most kT/h. A barrier to rejoining, a change of spin or the need to line up makes the real rate lower, perhaps by powers of ten. It's the forward rate alone, in the high-pressure limit, so a small molecule at a reactor's pressure can be far slower, and a surface far faster. The rates aren't checked against measurements, and an error of 10 kJ/mol changes one 8-fold at 300 °C. The methods share their entropies, whose error can be tenfold too, and isn't in the spread.", "200 °C": {"log10_of_the_rate_per_s": {"ωB97M-V": -29.5, "PBE0-D3(BJ)": -27.6, "r²SCAN-D4": -27.0, "ωB97M(2)": -29.6, "CCSD(T)": -29.8}, "spread_across_methods_in_powers_of_ten": 2.8, "in_ωB97M-V": {"set_by": "the products' parting", "ΔH_kJ_per_mol": 426, "log10_of_the_prefactor_of_exp(−ΔH/RT)_per_s": 17.5}}, "300 °C": {"log10_of_the_rate_per_s": {"ωB97M-V": -21.3, "PBE0-D3(BJ)": -19.7, "r²SCAN-D4": -19.3, "ωB97M(2)": -21.4, "CCSD(T)": -21.6}, "spread_across_methods_in_powers_of_ten": 2.3, "in_ωB97M-V": {"set_by": "the products' parting", "ΔH_kJ_per_mol": 428, "log10_of_the_prefactor_of_exp(−ΔH/RT)_per_s": 17.6}}, "400 °C": {"log10_of_the_rate_per_s": {"ωB97M-V": -15.6, "PBE0-D3(BJ)": -14.2, "r²SCAN-D4": -13.8, "ωB97M(2)": -15.7, "CCSD(T)": -15.8}, "spread_across_methods_in_powers_of_ten": 2.0, "in_ωB97M-V": {"set_by": "the products' parting", "ΔH_kJ_per_mol": 429, "log10_of_the_prefactor_of_exp(−ΔH/RT)_per_s": 17.7}}}, "species": [{"species": "CH2F2", "name": "difluoromethane", "formula": "CH2F2", "spin": "singlet", "starts_relaxed": {"by the learned potential": 16, "by DFT, until clearly higher": 3}, "in_PBE0-D3(BJ)": {"bonds_to_the_centre": [{"ligand": "H", "count": 2, "distances_Å": {"C–H": 1.092}, "bond_order": 0.92, "relaxed_force_constant_N_per_m": 525, "ligand's_intrinsic_charge_e": 0.18}, {"ligand": "F", "count": 2, "distances_Å": {"C–F": 1.352}, "bond_order": 0.9, "relaxed_force_constant_N_per_m": 547, "ligand's_intrinsic_charge_e": -0.32}], "angles_degrees": {"F–C–F": [109], "F–C–H": [109], "H–C–H": [113]}, "centre's_charge_e": {"intrinsic": 0.29, "Bader": 1.23}, "dipole_moment_D": 1.89, "highest_filled_level_eV": -9.94, "orbital_gap_eV": 9.86, "zero_point_energy_kJ_per_mol": 86.3, "entropy_at_298_K_J_per_mol_K": 246, "strongest_harmonic_infrared_bands_[cm⁻¹,km/mol]": [[1116, 258], [1139, 101], [1185, 16], [3062, 43], [3134, 32]], "atoms_Å": "C 0.000 0.000 0.000; H 0.903 -0.511 -0.340; H 0.131 1.079 0.105; F -0.365 -0.512 1.197; F -0.992 -0.233 -0.889"}}, {"species": "CHF2", "name": "difluorohydridocarbon", "formula": "CHF2", "spin": "doublet", "⟨S²⟩_in_ωB97M-V": 0.752, "starts_relaxed": {"by the learned potential": 16, "by DFT, until clearly higher": 3}, "in_PBE0-D3(BJ)": {"bonds_to_the_centre": [{"ligand": "H", "count": 1, "distances_Å": {"C–H": 1.089}, "bond_order": 0.92, "relaxed_force_constant_N_per_m": 535, "ligand's_intrinsic_charge_e": 0.18}, {"ligand": "F", "count": 2, "distances_Å": {"C–F": 1.321}, "bond_order": 1.01, "relaxed_force_constant_N_per_m": 641, "ligand's_intrinsic_charge_e": -0.27}], "angles_degrees": {"F–C–F": [111], "F–C–H": [114]}, "centre's_charge_e": {"intrinsic": 0.36, "Bader": 1.23}, "centre's_intrinsic_spin_population": 0.85, "dipole_moment_D": 1.34, "highest_filled_level_eV": -6.93, "orbital_gap_eV": 5.31, "zero_point_energy_kJ_per_mol": 50.5, "entropy_at_298_K_J_per_mol_K": 256, "strongest_harmonic_infrared_bands_[cm⁻¹,km/mol]": [[994, 8], [1199, 94], [1212, 230], [1339, 78], [3136, 20]], "atoms_Å": "C 0.000 0.000 0.000; H -0.758 0.427 0.655; F -0.082 0.397 -1.257; F 1.235 0.105 0.456"}}, {"species": "H", "name": "hydrogen atom", "formula": "H", "smiles": "[H]", "spin": "doublet", "⟨S²⟩_in_ωB97M-V": 0.75}], "run_times": ["search over shapes, conformers and spins, with the learned potential OrbMol-v2, 2 runs (4 to 5 atoms): 10 to 11 s each on 4 vCPUs (AMD EPYC).", "PBE0-D3(BJ) relaxations and vibrations, in the DFT code, 3 runs (1 to 5 atoms): 4 to 23 s each on 4 vCPUs (AMD EPYC, Intel Xeon).", "single points in four functionals, with PBE0's charges and bond orders, in the DFT code, 3 runs (1 to 5 atoms): 7 to 17 s each on 4 vCPUs (AMD EPYC, Intel Xeon).", "CCSD(T) in a triple-zeta basis, and MP2 in a quadruple-zeta one, in the DFT code, 3 runs (1 to 5 atoms): 2 to 10 s each on 4 vCPUs (AMD EPYC).", "PBE0-D3(BJ) single points of the two unrelaxed fragments, in the DFT code (4 atoms): 3 s on 4 vCPUs (AMD EPYC)."]}